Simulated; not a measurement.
{"formula": "ZrPdSi3", "space_group": "P2/m", "property": "orbital make-up of the electronic states", "method": {"name": "r²SCAN, with Löwdin's projections of the states", "program": "our DFT code", "known_error": "In our tests on 61 crystals, our DFT code and VASP agreed within 0.05 eV on a centre and 1 point on a share nine times in ten, but another choice of orbitals often changes a share by 10 to 60% of itself, and typically moves a centre by 0.1 eV, or by 0.3 for an early metal's d and 0.7 for a metal's p."}, "notes": ["Our DFT code projects the states on free atoms' orbitals, made orthogonal by Löwdin's method, and our own script averages over energy, so counts and shares are approximate.", "A shell's centre is the mean energy of the middle 80% of its filled states, over all its element's atoms, and its marks are the means around their 10% and 90% points. Its count includes its share of the bonds, so a formally empty shell has one too.", "Energies are from the Fermi level, and states are counted down to −12 eV, or −17 for Zr 4d and Si 3p. A shell may have gaps between its marks, so its centre is a mean and needn't be a level. Weight in a distant band can pull a mark far out, and the centre too.", "Densities of states are of both spins, and are converged to about 5%, except beside narrow peaks and in dips. Those at the Fermi level are averaged over about 0.1 eV, so beside a steep edge they take in its tail.", "The rest of the states lies in shells that aren't named, such as most elements' outer s, or in no orbital, as between the atoms. Most metals' empty p shells aren't projected on, so their neighbours' counts and shares take in part of that weight."], "values": {"filled_shells": {"Zr 4d": {"electrons_per_atom": 3.2, "centre_eV": -2.62, "lower_mark_eV": -7.1, "upper_mark_eV": -0.6}, "Pd 4d": {"electrons_per_atom": 9.2, "centre_eV": -5.17, "lower_mark_eV": -7.0, "upper_mark_eV": -2.9}, "Si 3p": {"electrons_per_atom": 2.8, "centre_eV": -4.46, "lower_mark_eV": -9.0, "upper_mark_eV": -1.5}}, "states_at_the_fermi_level_per_eV_per_atom": 0.22, "mean_states_per_eV_per_atom_in_ranges_from_the_fermi_level": {"−1.5 to 0 eV": 0.3, "−0.3 to 0 eV": 0.2, "0 to 0.3 eV": 0.24, "0 to 1.5 eV": 0.42}, "shares_at_the_fermi_level_percent": {"Zr 4d": 44, "Si 3p": 34, "Pd 4d": 8, "the rest": 14}, "states_at_the_fermi_level_per_eV_per_atom_of_its_element": {"Zr 4d": 0.49, "Pd 4d": 0.092, "Si 3p": 0.13}}, "structure": {"cell": {"a": 4.103, "b": 3.806, "c": 10.743, "beta": 99.98}, "sites": [["Zr", "2m", 0.1883, 0, 0.3577], ["Pd", "2n", 0.3546, 0.5, 0.7717], ["Si", "2m", 0.4522, 0, 0.1042], ["Si", "2n", 0.073, 0.5, 0.1114], ["Si", "2n", 0.2749, 0.5, 0.5535]], "relaxed_in": "r²SCAN", "starting_structure": "a calculated one from the Alexandria database"}, "ground_state": {"method": "r²SCAN", "program": "our DFT code", "energy_above_hull_meV_per_atom": 98, "magnetic_order": "none"}, "notes_on_the_results": {"notes": ["Within 1.5 eV of the Fermi level the density of states, per eV and atom and averaged over about 0.1 eV, is highest (0.63) at +1.15 eV. Within 1.5 eV of the Fermi level it is lowest (0.17) at −0.35 eV."]}, "run_times": {"this_property": ["Our DFT code, r²SCAN single point with density of states (10 atoms, 324 k-points, 1,904-point k-mesh for the density of states): 58 s on 16 vCPUs (Intel Xeon)."]}}